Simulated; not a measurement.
{"material": "amorphous Si₀.₅Zr₀.₅O₁.₂₂N₀.₅₂ on GaN", "family": "amorphous insulators on GaN and silicon carbide", "design": {"channel": "GaN", "host": "Zr", "guest": "Si", "share": 0.5, "nitrogen": 0.3}, "what": "one cell of amorphous Si₀.₅Zr₀.₅O₁.₂₂N₀.₅₂", "formula": "Zr21N22O51Si21", "method": "Quenched from the melt with the learned potential PET-MAD, which also gave the vibrations, and relaxed with its cell in r²SCAN (our DFT code). The gap with vibrations is from one snapshot, so its difference from the gap at rest is noisy. A gap is at Γ. It passes over one filled level for every 20 anions, and up to as many empty ones that are spread over fewer than ten atoms. The optical permittivity is from r²SCAN in VASP.", "check_against_measurements": {"summary": "Barriers for holes were compared with 18 photoemission values from three groups, mostly of simple oxides on GaN. A change of insulator within one group's values was 0.63 eV off, against 1.03 eV for predicting no change, but among the metal oxides alone it was hardly better than predicting no change. Barriers for electrons failed the same check (1.6 eV off, no better than no change), and oxynitrides, the interface's own dipole and the other properties are unchecked.", "properties": {"barrier for holes": {"bar": "missed, with an error in a change of 0.63 eV, where 0.5 was allowed and predicting no change gives 1.03", "least_change_taken_as_resolved": "0.65 eV"}}, "failed": {"barrier for electrons": "an error in a change of 1.63 eV, against a bar of 0.50 and 1.60 for predicting no change"}}, "known_limit": "Against 12 measured cases on GaN and SiC, ten of this method's conduction edges were within about 0.8 eV, as often high as low. MgO's was about 3 eV too low, and that of an oxide of Al and Ti 1.5 eV too high. So a change in the barrier for electrons between insulators was no better than predicting none.", "caveats": ["By our own rule, a cell is partly crystallised if its cations' strongest Bragg peak is over half a perfect crystal's. Glassy ones have 0.15 to 0.4 of it, and some lie between.", "The hybrid's gaps of these glasses can miss those of real films by about 2 eV either way. Silica's is 9.9 eV against a measured 8.9 (Afanas'ev and Stesmans, 2000), and MgO's barriers on GaN are 2.3 eV for holes and 0.1 for electrons, against a measured 1.2 and 2.8 (Supardan and colleagues, 2019)."], "quench_ps": 13.8, "partly_crystallised": false, "density_g_cm3": 3.82, "optical_permittivity_zz": 3.844, "gap_ev": {"r2scan": 3.174, "hse06": 4.013, "dielectric_dependent_pbe0": 4.848, "dielectric_dependent_pbe0_with_vibrations": 4.805}, "cations": {"Si": {"anions_around": 3.952, "median_bond_angstrom": 1.658}, "Zr": {"anions_around": 5.905, "median_bond_angstrom": 2.168}}, "largest_force_left_ev_angstrom": 0.031, "structure_from_learned_potential": {"lattice_angstrom": [[11.671, 0.0, 0.0], [0.0, 11.671, 0.0], [0.0, 0.0, 11.671]], "sites_fractional": [["N", 0.4691, 0.2066, 0.5334], ["O", 0.4077, 0.7332, 0.5615], ["O", 0.7079, 0.3523, 0.6111], ["N", 0.1349, 0.5628, 0.3919], ["Si", 0.2965, 0.8173, 0.5971], ["Si", 0.5602, 0.1086, 0.8352], ["Si", 0.8287, 0.3799, 0.9918], ["Zr", 0.3227, 0.4043, 0.0352], ["N", 0.7012, 0.0863, 0.2343], ["O", 0.9901, 0.673, 0.4893], ["O", 0.9323, 0.8901, 0.4416], ["Zr", 0.9383, 0.0865, 0.9607], ["O", 0.6868, 0.4928, 0.3904], ["O", 0.5393, 0.5997, 0.2086], ["Si", 0.7555, 0.9744, 0.7591], ["Zr", 0.5543, 0.6648, 0.0414], ["Si", 0.6571, 0.628, 0.6331], ["O", 0.9732, 0.5146, 0.7398], ["O", 0.2034, 0.7078, 0.576], ["Si", 0.9856, 0.5504, 0.4045], ["O", 0.2066, 0.484, 0.6742], ["Si", 0.7916, 0.1553, 0.3254], ["O", 0.0174, 0.0561, 0.5644], ["Si", 0.205, 0.2903, 0.2226], ["O", 0.9472, 0.1813, 0.1082], ["N", 0.3165, 0.8665, 0.7326], ["Si", 0.8705, 0.5737, 0.8073], ["O", 0.8349, 0.979, 0.045], ["O", 0.2698, 0.2188, 0.3239], ["O", 0.0819, 0.1622, 0.8937], ["N", 0.6189, 0.9697, 0.8316], ["O", 0.7418, 0.5901, 0.1408], ["O", 0.5714, 0.9367, 0.1491], ["Si", 0.9434, 0.2895, 0.192], ["O", 0.6968, 0.3563, 0.0416], ["N", 0.2748, 0.9355, 0.5172], ["N", 0.6335, 0.1594, 0.7125], ["O", 0.2163, 0.7291, 0.9163], ["O", 0.9061, 0.0867, 0.3575], ["Zr", 0.0475, 0.1422, 0.7084], ["Zr", 0.3641, 0.5599, 0.6199], ["Zr", 0.7903, 0.2495, 0.7568], ["O", 0.4391, 0.1179, 0.1493], ["Zr", 0.8597, 0.8017, 0.5579], ["N", 0.9347, 0.274, 0.6691], ["O", 0.3571, 0.5726, 0.0036], ["O", 0.5522, 0.5334, 0.6203], ["N", 0.501, 0.9587, 0.6227], ["Zr", 0.4061, 0.2944, 0.3902], ["O", 0.7188, 0.8238, 0.2715], ["Zr", 0.7836, 0.3704, 0.4484], ["Si", 0.591, 0.3966, 0.9564], ["Zr", 0.3446, 0.0535, 0.6556], ["O", 0.4856, 0.3411, 0.0315], ["N", 0.8972, 0.5864, 0.2967], ["O", 0.5302, 0.2927, 0.2817], ["O", 0.0695, 0.303, 0.2499], ["O", 0.8597, 0.2662, 0.9212], ["Zr", 0.3833, 0.9565, 0.1348], ["Si", 0.9928, 0.0155, 0.4352], ["O", 0.6082, 0.1303, 0.9705], ["Zr", 0.5812, 0.1977, 0.1446], ["O", 0.7482, 0.9372, 0.622], ["Zr", 0.5491, 0.3196, 0.6659], ["O", 0.9161, 0.6845, 0.8779], ["O", 0.1553, 0.7993, 0.3749], ["N", 0.2728, 0.3482, 0.8802], ["O", 0.1116, 0.0157, 0.3645], ["Zr", 0.5623, 0.8251, 0.5096], ["O", 0.364, 0.6197, 0.775], ["N", 0.8499, 0.0821, 0.7927], ["N", 0.7091, 0.7016, 0.5108], ["Zr", 0.1933, 0.8966, 0.8764], ["Si", 0.2157, 0.9273, 0.3849], ["O", 0.6147, 0.3435, 0.8314], ["O", 0.4235, 0.7712, 0.1507], ["Si", 0.9326, 0.8178, 0.8335], ["O", 0.9558, 0.8029, 0.6944], ["N", 0.2791, 0.9929, 0.9968], ["O", 0.3892, 0.3902, 0.6833], ["O", 0.6685, 0.7722, 0.0004], ["Si", 0.3362, 0.6671, 0.9027], ["Si", 0.128, 0.6949, 0.4578], ["Zr", 0.4942, 0.8517, 0.7707], ["Si", 0.8587, 0.531, 0.1753], ["Si", 0.4427, 0.6889, 0.26], ["Si", 0.2624, 0.5152, 0.3338], ["N", 0.4177, 0.1267, 0.8102], ["N", 0.9124, 0.4161, 0.1066], ["N", 0.0204, 0.9142, 0.8945], ["Zr", 0.0388, 0.4043, 0.6292], ["Si", 0.2576, 0.3631, 0.736], ["O", 0.3027, 0.9408, 0.2791], ["N", 0.1721, 0.2659, 0.6698], ["Zr", 0.694, 0.6498, 0.3163], ["N", 0.9446, 0.4377, 0.481], ["N", 0.8331, 0.2895, 0.287], ["O", 0.5948, 0.7411, 0.6923], ["O", 0.5802, 0.5314, 0.9427], ["N", 0.2673, 0.4244, 0.2211], ["Si", 0.6518, 0.9486, 0.2713], ["O", 0.2355, 0.2494, 0.0901], ["O", 0.818, 0.4828, 0.9001], ["O", 0.4465, 0.7568, 0.9228], ["O", 0.5227, 0.7312, 0.365], ["Zr", 0.684, 0.9397, 0.0061], ["O", 0.3254, 0.6362, 0.3049], ["O", 0.7283, 0.1862, 0.4501], ["Zr", 0.6025, 0.0862, 0.5371], ["Zr", 0.257, 0.1563, 0.9158], ["O", 0.3429, 0.4605, 0.4426], ["O", 0.7666, 0.5985, 0.7142], ["O", 0.7989, 0.8635, 0.8351], ["O", 0.2052, 0.0509, 0.7663], ["N", 0.5952, 0.9631, 0.405]]}, "structure_after_r2scan": {"lattice_angstrom": [[11.729, 0.062, -0.218], [0.062, 11.722, -0.004], [-0.218, -0.004, 11.48]], "sites_fractional": [["N", 0.4638, 0.2005, 0.5407], ["O", 0.4109, 0.7304, 0.5611], ["O", 0.7127, 0.357, 0.6091], ["N", 0.1345, 0.5627, 0.3921], ["Si", 0.3054, 0.815, 0.6043], ["Si", 0.571, 0.1167, 0.8351], ["Si", 0.8186, 0.3943, 0.9881], ["Zr", 0.3133, 0.403, 0.0385], ["N", 0.695, 0.076, 0.2242], ["O", 0.9933, 0.669, 0.4959], ["O", 0.923, 0.8793, 0.4451], ["Zr", 0.9503, 0.0749, 0.9556], ["O", 0.6971, 0.4925, 0.3895], ["O", 0.5464, 0.6036, 0.2122], ["Si", 0.7663, 0.9808, 0.7534], ["Zr", 0.5659, 0.6884, 0.0494], ["Si", 0.6583, 0.6305, 0.6356], ["O", 0.9639, 0.4907, 0.7549], ["O", 0.2123, 0.7031, 0.584], ["Si", 0.9852, 0.5536, 0.4038], ["O", 0.2031, 0.4811, 0.6756], ["Si", 0.7867, 0.1474, 0.3201], ["O", 0.0151, 0.0386, 0.5672], ["Si", 0.196, 0.2822, 0.2208], ["O", 0.9332, 0.185, 0.095], ["N", 0.337, 0.8647, 0.7402], ["Si", 0.8735, 0.5743, 0.8124], ["O", 0.8408, 0.9669, 0.0291], ["O", 0.2615, 0.2071, 0.3234], ["O", 0.0856, 0.1587, 0.889], ["N", 0.6424, 0.9838, 0.8338], ["O", 0.741, 0.6123, 0.1313], ["O", 0.5631, 0.9201, 0.1527], ["Si", 0.933, 0.2888, 0.186], ["O", 0.6912, 0.3665, 0.0383], ["N", 0.2754, 0.9316, 0.5233], ["N", 0.6373, 0.1762, 0.7171], ["O", 0.2106, 0.7266, 0.9015], ["O", 0.8999, 0.0766, 0.3551], ["Zr", 0.0557, 0.1378, 0.702], ["Zr", 0.3605, 0.5601, 0.6195], ["Zr", 0.8032, 0.2533, 0.7431], ["O", 0.4451, 0.1144, 0.1467], ["Zr", 0.8615, 0.8066, 0.5773], ["N", 0.9392, 0.2635, 0.6456], ["O", 0.3319, 0.5655, 0.0053], ["O", 0.556, 0.5347, 0.6211], ["N", 0.5105, 0.958, 0.632], ["Zr", 0.3929, 0.2867, 0.3976], ["O", 0.7169, 0.8236, 0.2766], ["Zr", 0.7896, 0.3643, 0.4475], ["Si", 0.5771, 0.4119, 0.9631], ["Zr", 0.3581, 0.0507, 0.658], ["O", 0.4813, 0.351, 0.0435], ["N", 0.8935, 0.597, 0.2964], ["O", 0.521, 0.2904, 0.2943], ["O", 0.0613, 0.2954, 0.2453], ["O", 0.858, 0.2945, 0.9045], ["Zr", 0.3812, 0.9527, 0.1431], ["Si", 0.9861, 0.0017, 0.4347], ["O", 0.6139, 0.1408, 0.976], ["Zr", 0.5734, 0.2109, 0.1516], ["O", 0.7476, 0.9611, 0.6101], ["Zr", 0.5522, 0.3306, 0.6642], ["O", 0.9302, 0.6859, 0.874], ["O", 0.156, 0.7932, 0.3801], ["N", 0.2783, 0.3386, 0.878], ["O", 0.1029, 0.0037, 0.3647], ["Zr", 0.5586, 0.8277, 0.5156], ["O", 0.3648, 0.6084, 0.7782], ["N", 0.8608, 0.0851, 0.7922], ["N", 0.7079, 0.708, 0.5166], ["Zr", 0.2032, 0.8947, 0.8705], ["Si", 0.2123, 0.9213, 0.3895], ["O", 0.5846, 0.3641, 0.8336], ["O", 0.4162, 0.7657, 0.1516], ["Si", 0.9547, 0.8125, 0.8197], ["O", 0.9978, 0.7898, 0.6872], ["N", 0.2827, 0.9885, 0.9984], ["O", 0.3873, 0.3887, 0.676], ["O", 0.6421, 0.8093, 0.9647], ["Si", 0.3297, 0.6604, 0.9028], ["Si", 0.129, 0.6914, 0.4657], ["Zr", 0.516, 0.8516, 0.7968], ["Si", 0.8538, 0.5441, 0.1712], ["Si", 0.4421, 0.6831, 0.262], ["Si", 0.258, 0.5103, 0.3347], ["N", 0.4262, 0.119, 0.8175], ["N", 0.9025, 0.4225, 0.11], ["N", 0.0288, 0.9145, 0.89], ["Zr", 0.0388, 0.4012, 0.6291], ["Si", 0.2608, 0.36, 0.732], ["O", 0.2978, 0.9376, 0.2845], ["N", 0.1741, 0.2637, 0.6636], ["Zr", 0.6951, 0.6528, 0.3264], ["N", 0.9467, 0.4376, 0.4752], ["N", 0.8247, 0.2806, 0.2802], ["O", 0.5962, 0.7396, 0.7022], ["O", 0.5646, 0.5473, 0.9596], ["N", 0.258, 0.4145, 0.2251], ["Si", 0.6436, 0.9438, 0.2757], ["O", 0.2293, 0.2432, 0.0878], ["O", 0.8049, 0.5101, 0.913], ["O", 0.4377, 0.7482, 0.9287], ["O", 0.52, 0.7337, 0.3682], ["Zr", 0.6818, 0.9709, 0.024], ["O", 0.3297, 0.6235, 0.3036], ["O", 0.7247, 0.1808, 0.4445], ["Zr", 0.6049, 0.0858, 0.5379], ["Zr", 0.2628, 0.1539, 0.9148], ["O", 0.3367, 0.4534, 0.4473], ["O", 0.7758, 0.6047, 0.7109], ["O", 0.8221, 0.8523, 0.7765], ["O", 0.214, 0.0484, 0.7646], ["N", 0.5841, 0.9653, 0.4053]]}, "run_times": ["r²SCAN and HSE06 on the channel's crystal in our DFT code (4 atoms): 11 s on 16 vCPUs (Intel Xeon).", "melt, quench and vibrations of the glass with PET-MAD, 6 runs (115 atoms): 1,240 to 1,887 s each on 4 vCPUs (Intel Xeon).", "r²SCAN relaxation of the glass in our DFT code, 6 runs (115 atoms): 171 to 528 s each on 16 vCPUs (AMD EPYC, Intel Xeon).", "levels of the glass in our DFT code, once with HSE06 and twice with dielectric-dependent PBE0, 6 runs (115 atoms): 303 to 547 s each on 16 vCPUs (Intel Xeon).", "melt and quench of the insulator on the channel with PET-MAD, 10 runs (291 atoms): 692 to 2,267 s each on 16 vCPUs (AMD EPYC, Intel Xeon).", "r²SCAN relaxation of the stack in our DFT code, 10 runs (381 atoms): 394 to 771 s each on 16 vCPUs (AMD EPYC, Intel Xeon)."]}